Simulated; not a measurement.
{"formula": "Ca2Al2Hf2O9", "space_group": "Pbcn", "property": "point defect", "of": {"defect": "La on Ca's site"}, "method": {"name": "HSE06 supercell at one k-point, with the atoms held where r²SCAN left them after a search in PBEsol, and corrected for its size", "program": "VASP 6.6.1, with our DFT code for the band gap and the permittivities, and pydefect 0.10.1 for the correction"}, "notes": ["Charges from +1 to −3 were calculated, in a supercell of 120 atoms whose images lie 10.6 Å apart. There, at one mean-value k-point, away from Γ, VASP relaxed 19 defect structures with PBEsol, and then, with r²SCAN, the best at each charge that the defect held. A relaxation stops, often at its first step in the second functional, once it is predicted to gain under 4 meV more in the first or 8 meV in the second, and that gain is counted. One that runs out of steps may have up to 50 meV left. The size correction (after Kumagai and Oba) uses a static permittivity of 10.1 to 13.8 by axis.", "Where La has a partly filled d or f shell, its levels are less sure, since its structures and spins come from semilocal functionals, and a hybrid too can misplace such a shell.", "This La has its usual valence at a charge of +1, so at −1 and −3 the last electrons may be trapped on the host's atoms beside it. Only the nearest neighbours are listed, so longer bonds may be left out.", "The remaining notes are on the crystal's structure and ground state.", "The gap in r²SCAN is typically 20 to 30% too narrow, by our tests."], "caution": "Some of these results are doubtful; see the notes after them.", "values": {"host_band_gap_eV": 6.84, "stable_charges": null, "transition_levels": [{"charges": "+1/-1", "above_valence_band_eV": null, "below_conduction_band_eV": null}, {"charges": "-1/-3", "above_valence_band_eV": null, "below_conduction_band_eV": null}]}, "structure": {"cell": {"a": 9.074, "b": 5.53, "c": 14.904}, "sites": [["Ca", "8d", 0.0643, 0.1392, 0.1442], ["Al", "8d", 0.1586, 0.3073, 0.528], ["Hf", "8d", 0.1537, 0.3587, 0.8326], ["O", "4c", 0, 0.4816, 0.25], ["O", "8d", 0.0125, 0.2318, 0.9266], ["O", "8d", 0.1636, 0.3108, 0.4095], ["O", "8d", 0.1645, 0.0309, 0.7724], ["O", "8d", 0.2279, 0.4227, 0.0723]], "relaxed_in": "r²SCAN", "starting_structure": "a guess, made by putting other elements into another crystal's structure, and relaxing or resizing it with learned potentials"}, "ground_state": {"method": "r²SCAN", "program": "our DFT code", "energy_above_hull_meV_per_atom": 0, "magnetic_order": "none"}, "notes_on_the_results": {"notes": ["VASP then ran HSE06 on five of the defect's structures and on the perfect cell, with the atoms held. Those are the states that were stable in r²SCAN or might become so, with any other spin that lay lowest in PBEsol but that neither of the two could hold, and the hybrid hasn't tested any other charge. The valence-band top is the perfect cell's highest level, moved by r²SCAN's step from its k-point to the true top, and the gap of 6.8 eV is HSE06's by our DFT code. These values leave out spin–orbit coupling, which hardly changes the ground state's gap.", "The study in r²SCAN has these doubts. At a charge of −1, but for the move of the conduction-band bottom to HSE06's, electrons are bound hardly more deeply than in the perfect crystal, if at all, and may lie on the host. So that charge isn't counted. At a charge of −3, but for the move of the conduction-band bottom to HSE06's, electrons are bound hardly more deeply than in the perfect crystal, if at all, and may lie on the host. So that charge isn't counted. Whether a charge more negative than +1 is stable isn't known, since that turns on an energy that this method can't give. The hybrid ran only on its structures, so a level beside a charge of −1 and −3 isn't settled here either.", "As the Fermi level rises through the gap, the defect's charge seems to go from +1 to −1, then −3. (+1/−1) isn't settled, and came out 6.01 eV above the valence-band top and 0.83 eV below the conduction-band bottom. It takes more than one electron at once (negative U), and there the charge 0 lies 0.15 eV higher. (−1/−3) isn't settled, and came out 6.52 eV above the valence-band top and 0.32 eV below the conduction-band bottom. It takes more than one electron at once, but there the charge −2 lies 0.02 eV higher, so near that a negative U isn't shown.", "Counting from the valence-band top, the study from r²SCAN's energies, in the same gap, has (+1/−1) at 5.96 eV; (−1/−3) at 6.47 eV. Not all of that study's levels are settled.", "At a charge of +1, it has 7 O at 2.36 to 2.61 Å, where Ca had 7 O at 2.32 to 2.60 Å. At a charge of −1, it has 7 O at 2.30 to 2.61 Å, where Ca had 7 O at 2.32 to 2.60 Å. At a charge of −3, it has 7 O at 2.29 to 2.62 Å, where Ca had 7 O at 2.32 to 2.60 Å.", "HSE06 often makes so wide a gap too narrow, by a few tenths of an eV or, in the widest, by over 2 eV, so levels may lie further from one edge or both than is given, and one just inside the true gap may be missed."], "on_the_method": {"known_error": "Twenty donors' levels were 0.13 eV from measured ones on average, but the eight deeper than 0.1 eV were 0.3 off and the worst 1.2."}}, "run_times": {"this_property": ["Our DFT code, HSE06 single point with band energies (60 atoms, 8 k-points, bands at 2 k-points): 2.5 min on 32 vCPUs (AMD EPYC).", "Our DFT code, r²SCAN single point with band energies (60 atoms, 30 k-points, bands at 4 k-points): 24 s on 16 vCPUs (Intel Xeon).", "Our DFT code, r²SCAN DFPT Γ-point phonons, permittivity and Born charges with their ground state (60 atoms, 12 k-points, further k-points of its own for the field's response): 6.5 min on 16 vCPUs (Intel Xeon).", "pydefect, finite-size charge corrections, 24 runs: 2 to 4 s each on 4 vCPUs, summing to 65 s.", "Its runs, timed or not, include those on the perfect crystal, and the semilocal search for the defect's structures."]}}